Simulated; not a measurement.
{"formula": "Y6ScS8", "space_group": "Fm-3m", "property": "optical response and colour of a metal", "method": {"name": "r²SCAN", "program": "dft", "known_error": "In our tests on 21 metals, its reflectance near 633 nm missed the measured one by 4 percentage points in the median, but by 19 to 28 in copper, TiN and AuAl₂, and in an earlier test by 38 in VN."}, "notes": ["The spectrum is that of independent particles, without local fields or spin–orbit coupling. The free electrons' damping isn't calculated, but taken as 0.1 eV. The transitions between bands are smeared by 0.1 eV, and their lifetimes, which would smooth peaks and dips, are left out.", "A reflectance is a flat surface's at normal incidence, and the colour is that of its mirror reflection in daylight. They and ε are means over polarisations. The film is free-standing and has that mean ε, and the sunlight is AM1.5G. The sphere is far smaller than the wavelength, and a value for a range is a mean over photon energy. The dip is the lowest clear local minimum from 390 to 750 nm, and its place is only rough.", "The lowest plasmon is taken as the first energy at which ε₁ rises through zero with an ε₂ under 2, or under 5 if that zero is sharp. The strongest peak of energy loss can lie far higher."], "values": {"unscreened_plasma_energy_of_free_electrons_eV": 4.35, "lowest_plasmon_eV": 2.33, "interband_onset_eV": null, "width_of_clear_window_above_plasmon_eV": 0.0, "reflectance_percent": {"450 nm": 4, "550 nm": 23, "633 nm": 61, "650 nm": 66}, "permittivity_at_633_nm": {"ε1": -2.3, "ε2": 1.4}, "dip_in_reflectance": {"wavelength_nm": 450, "reflectance_percent": 4}, "interband_ε2": {"0.5 eV": 15, "0.75 eV": 9.2, "1 eV": 5.8, "1.25 eV": 2.4, "1.5 eV": 1.1, "2 eV": 1.1, "3 eV": 0.75, "5 eV": 3.4}, "plasmonic_quality_−ε1/ε2_at_633_nm": 1.7, "colour_CIELAB": {"L*": 60, "a*": 27, "b*": 56, "C*": 62}, "sunlight_absorbed_by_an_opaque_piece_percent": 39, "daylight_through_a_10_nm_film_percent": 85, "absorption_of_a_small_sphere_in_water_um2_per_um3": {"400 to 700 nm": 36, "700 to 1350 nm": 16}, "mean_interband_ε2_from_800_to_2500_nm": 5.8}, "structure": {"cell": {"a": 10.979}, "sites": [["Y", "24d", 0, 0.25, 0.25], ["Sc", "4a", 0, 0, 0], ["S", "8c", 0.25, 0.25, 0.25], ["S", "24e", 0.2419, 0, 0]], "relaxed_in": "r²SCAN", "starting_structure": "a calculated one from the Alexandria database"}, "ground_state": {"method": "r²SCAN", "program": "dft", "energy_above_hull_meV_per_atom": 0, "magnetic_order": "none"}, "notes_on_the_results": {"notes": ["With the transitions between bands, the lowest plasmon lies at 2.33 eV, where the mean ε₁ rises through zero and ε₂, with the free electrons' part, is 1.5.", "Up to 8 eV, the mean ε₂ of the transitions between bands has local peaks of 1.3 at 2.3 eV, 3.7 at 4.0 eV and 9.3 at 6.0 eV. It is already over 1 at 0.3 eV, the lowest energy that is looked at, so no onset is given. But it falls under 1 higher up. Counting only energies below 5 eV, it stays there longest from 2.64 eV, and that stretch ends at 3.61 eV. It is over 1 at the plasmon, so no clear window, in which it would stay under 1, opens there.", "Between 0.5 and 5 eV, a small sphere of it in water absorbs with its most prominent peak at 1.81 eV, where its cross-section for each volume is 144 μm² per μm³ and ε is −3.6 + 1.3i. The sphere's plasmon needs ε₁ near −3.5 and a small ε₂."]}, "run_times": {"this_property": ["r²SCAN single point with independent-particle optics (15 atoms, 6×6×6 k-mesh, 193 bands, k·p interpolation between the k-points): 71 s on 4 vCPUs (AMD EPYC)."]}}